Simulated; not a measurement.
{"formula": "Pr2O2S", "space_group": "P-3m1", "property": "lattice thermal conductivity", "of": {"temperature_K": 300}, "method": {"name": "the phonons' Boltzmann equation with three-phonon, four-phonon and isotope scattering, and wave-like tunnelling between branches, on forces from r²SCAN", "program": "Our DFT code, phono3py 4.13 and FourPhonon 1.3, with our own scripts for the force constants", "known_error": "In our test of r²SCAN near 300 K on 44 crystals that are bonded in three dimensions, it lay typically 13% above single crystals' measured values and 50% above polycrystals', and one in ten was off by a factor of 2."}, "notes": ["The crystal is taken as perfectly ordered, and any mixing of its elements on one kind of site, as in a solid solution, would usually lower the conductivity, and greatly if their masses differ widely.", "The conductivity is a mean over directions, for the perfect lattice as it is at 0 K, whether or not that survives to this temperature.", "The force constants were fitted to the forces in 114 randomly displaced supercells, with Born charges found by perturbation theory in our DFT code with r²SCAN.", "The strongest bonds set the cubic forces' share, which says little of a loosely held atom.", "The carriers' medians are weighted by the heat that each mode carries, and that of the free path needn't be the product of the other two. These medians follow whichever modes still carry the heat, so more scattering can raise them.", "Branches are counted from the lowest at each wavevector.", "The phonons' mesh has 2,601 wavevectors, and a listed mode's share of the heat is that of all its equivalent wavevectors together. The modes nearest Γ also stand for the longer waves that the mesh misses, so their shares, and those of the lowest frequencies, depend on the mesh.", "Tunnelling between branches is in the conductivity, and is left out of the shares of the heat and of the medians.", "The grains' walls are taken to scatter every phonon. The values by axis within one grain have the bulk crystal's tunnelling.", "The 4f levels of Pr, which scatter phonons and hold heat in a real crystal, are left out.", "Wavevectors q are in the reciprocal axes of the conventional cell.", "Our tests of these vibrations against measurement had no crystal with a partly filled 4f shell in the core.", "The remaining notes are on the crystal's structure and ground state.", "Pr is calculated as trivalent, with its 4f electrons held in the core, so their moment and levels are left out. Its PAW file is pslibrary's, regenerated with an added f projector that was set by agreement with VASP.", "Pr's filled 4f level can really lie above the anions' bands, and narrow the gap greatly.", "The gap in r²SCAN is usually too narrow, unless a real 4f level lies inside it."], "values": {"conductivity_W_per_m_K": 14, "conductivity_by_axis_W_per_m_K": {"a": 16, "b": 16, "c": 11}, "isotopically_pure_conductivity_W_per_m_K": 14, "conductivity_in_100_nm_grains_W_per_m_K": 7.6, "conductivity_by_axis_within_one_100_nm_grain_W_per_m_K": {"a": 9.0, "b": 9.0, "c": 4.7}, "frequency_below_which_heat_is_carried_in_100_nm_grains_cm-1": {"50%": 88, "90%": 175}, "percent_of_heat_by_the_lowest_three_branches_in_100_nm_grains": 73, "lattice_thermal_diffusivity_mm2_per_s": 7.5, "isochoric_heat_capacity_MJ_per_m3_K": 1.87, "heat_carriers": {"median_free_path_nm": 76, "median_speed_km_per_s": 2.8, "median_lifetime_ps": 25, "percent_of_heat_capacity_that_carries_half_the_heat": 1.6}, "frequency_below_which_heat_is_carried_cm-1": {"50%": 65, "90%": 139}, "percent_of_heat_by_frequency_cm-1": {"0 to 20": 2, "20 to 40": 23, "40 to 60": 18, "60 to 80": 18, "80 to 100": 15, "100 to 120": 9, "120 to 140": 5, "140 to 160": 3, "160 to 180": 2, "180 to 200": 1, "over 200": 4}, "percent_of_heat_by_branch": {"1": 30, "2": 24, "3": 30, "4": 5, "5": 5, "6": 2, "7 to 15": 4}, "modes_that_carry_the_most_heat": [{"branch": 3, "at": "q = (1/17, 0, 0)", "equivalent_wavevectors": 6, "frequency_cm-1": 31, "speed_km_per_s": 5.5, "lifetime_ps": 160, "percent_of_heat": 6.4}, {"branch": 3, "at": "q = (0, 0, 1/9)", "equivalent_wavevectors": 2, "frequency_cm-1": 29, "speed_km_per_s": 5.3, "lifetime_ps": 290, "percent_of_heat": 3.7}, {"branch": 3, "at": "q = (1/17, 0, 1/9)", "equivalent_wavevectors": 6, "frequency_cm-1": 43, "speed_km_per_s": 5.4, "lifetime_ps": 78, "percent_of_heat": 2.6}, {"branch": 1, "at": "q = (0, 1/17, 1/9)", "equivalent_wavevectors": 6, "frequency_cm-1": 24, "speed_km_per_s": 3.0, "lifetime_ps": 210, "percent_of_heat": 2.1}, {"branch": 3, "at": "q = (1/17, 1/17, 1/9)", "equivalent_wavevectors": 12, "frequency_cm-1": 61, "speed_km_per_s": 5.1, "lifetime_ps": 32, "percent_of_heat": 1.6}, {"branch": 1, "at": "q = (1/17, 0, 0)", "equivalent_wavevectors": 6, "frequency_cm-1": 16, "speed_km_per_s": 2.9, "lifetime_ps": 130, "percent_of_heat": 1.4}, {"branch": 3, "at": "q = (0, 1/17, 1/9)", "equivalent_wavevectors": 6, "frequency_cm-1": 43, "speed_km_per_s": 5.4, "lifetime_ps": 43, "percent_of_heat": 1.4}, {"branch": 1, "at": "q = (0, 2/17, 1/9)", "equivalent_wavevectors": 6, "frequency_cm-1": 36, "speed_km_per_s": 2.6, "lifetime_ps": 220, "percent_of_heat": 1.3}], "heat_capacity_weighted_anharmonic_linewidth_percent_of_frequency": 1.2, "cubic_forces_at_classical_thermal_displacements_percent_of_harmonic": 15, "four_phonon_percent_of_heat_carrying_phonons_scattering": 4, "tunnelling_percent_of_conductivity": 1}, "structure": {"cell": {"a": 4.014, "c": 6.896}, "sites": [["Pr", "2d", "1/3", "2/3", 0.2803], ["O", "2d", "1/3", "2/3", 0.629], ["S", "1a", 0, 0, 0]], "relaxed_in": "r²SCAN", "starting_structure": "a calculated one from the Materials Project"}, "ground_state": {"method": "r²SCAN", "program": "our DFT code", "energy_above_hull_meV_per_atom": 0, "magnetic_order_without_4f_moments": "none"}, "notes_on_the_results": {"notes": ["The conductivity would be 5% higher without four-phonon scattering, and 2% lower in the relaxation-time approximation.", "Our own correction for the longest sound waves, which phono3py's mesh samples poorly, gives 9% of the conductivity.", "By the fitted force constants, the lowest optical mode at Γ is 107 cm⁻¹, moving the atoms mostly perpendicular to c, with 98% of its kinetic energy on Pr; and the lowest mode of the waves that double the cell, at A, is 64 cm⁻¹, moving the atoms mostly perpendicular to c, with 92% of its kinetic energy on Pr.", "A separate calculation of its harmonic spectrum, by frozen waves, found no imaginary mode at its own wavevectors."]}, "run_times": {"this_property": ["Drawing of randomly displaced supercells: 1 s on 4 vCPUs (AMD EPYC).", "Our DFT code, r²SCAN single point, 116 runs: from 8 s (20 atoms, 2×2×2 k-mesh) to 24 s (30 atoms, 12 k-points) on 4 vCPUs (AMD EPYC), summing to 26 min.", "Our DFT code, r²SCAN single point, 2 runs (30 atoms, 18 k-points): 14 s each on 16 vCPUs (AMD EPYC).", "Our DFT code, r²SCAN DFPT permittivity and Born charges with their ground state (5 atoms, 144 k-points, 144-point k-mesh for the field's response in a reduced basis, 600-point k-mesh for the sum of the electric susceptibility): 69 s on 4 vCPUs (AMD EPYC).", "phono3py and FourPhonon, phonon Boltzmann transport with three-phonon scattering and randomly sampled four-phonon processes, after a fit of force constants to given forces (5 atoms, 2,601 three-phonon q-points): 3.0 min on 16 vCPUs (Intel Xeon).", "Together these used 2.8 vCPU-hours."]}}